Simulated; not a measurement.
{"molecule": "PtOBr2", "what": "The cross section and rate for the ionisation of dibromooxoplatinum by electrons, with its polarisability, in the gas", "formula": "Br2OPt", "about": "Each species is calculated as one molecule in vacuum, in its lowest form found. Molecules are chosen to fill series, and some have never been made.", "series": ["The ions of MOBr2, in the gas", "The ions of Pt(O)X2, in the gas", "The ions of PtOBrₙ, in the gas"], "method": {"structure": "The lowest form found of the neutral, a triplet, from starts that the learned potential OrbMol-v2 proposed. It was relaxed in ωB97X-D3(BJ), in PySCF.", "cross_section": "The binary-encounter-Bethe (BEB) model of Kim and Rudd (Phys. Rev. A 50, 3954), a formula with no fitted constant, on the binding and kinetic energies of Hartree–Fock orbitals from PySCF 2.15.1. Those are in def2-TZVP. The level with the largest share (86%) of the orbital that ωB97X-D3(BJ)'s ion lacks is moved to ωB97M-V's vertical ionisation energy, as is any that lies above that, and the others keep Hartree–Fock's energies, which are often too deep. The rates depend strongly on those levels, so they're rougher than the peak. It's the total over all the ions that a collision gives, but leaves out excitation followed by autoionisation. Orbitals of like energies are listed together. Atoms beyond Ne have that basis uncontracted, and SBKJC core potentials, after Huo and Kim (Chem. Phys. Lett. 319, 576). Ionisation from those cores is left out.", "on_G₀W₀'s_levels": "The same sum, on ωB97X-D3(BJ)'s orbitals in that basis, with their binding energies from PySCF's G₀W₀ (density-fitted, by analytic continuation), and with no level moved. Each estimates a band of the photoelectron spectrum, without spin–orbit coupling, though beyond about 20 eV a real band often breaks up into satellites. Levels that DFT puts deeper than 40 eV only keep DFT's energies, and are marked so. A level's make-up is Löwdin's, in the free atoms' orbitals. Each spin has levels of its own, which only roughly stand for the ion's multiplets.", "dipole_and_polarisability": "ωB97M-V without its VV10 term, in PySCF, with all electrons in x2c-TZVPPall and diffuse functions. The polarisability is the electronic part alone, from the dipole in small static fields."}, "checks_against_measurements": ["On 1 measured peak cross section of a transition metal's compound, BEB on Hartree–Fock's levels is off by 0.30 Å² (2.0%), but that is too few to judge. BEB on G₀W₀'s levels is off by 9.7%.", "The rates, and the cross sections away from the peak, aren't checked.", "On 23 measured first photoelectron bands of transition metals' compounds (mostly closed shells), G₀W₀ is off by a mean of 0.25 eV (2.6%) and at most 0.7 eV, which passes the limit of 5% that was set beforehand. Their deeper levels aren't checked.", "On 16 measured polarisabilities (of hydrides, halides, three metallocenes and OsO4), ωB97M-V is off by a mean of 0.31 Å³ (3.6%), which passes the limit of 6% that was set beforehand, as do its trends. It had no case like this one, so this counts as unchecked."], "doubts": ["Some of these results are doubtful; see the notes after them."], "vertical_ionisation_energy_eV": {"ωB97M-V": 10.17, "PBE0-D3(BJ)": 9.91, "r²SCAN-D4": 9.66, "B2GP-PLYP-D3(BJ)": 10.11, "CCSD(T)": 9.92}, "Hartree–Fock_orbitals_[binding_eV,kinetic_eV,electrons]": [[10.8, 29.0, 1], [11.1, 28.7, 2, "moved to the ionisation energy"], [11.3, 23.9, 1], [11.9, 20.7, 1], [11.9, 23.4, 1], [12.0, 18.2, 2], [12.3, 19.4, 1], [12.6, 26.0, 1], [12.8, 42.9, 1], [13.3, 43.7, 1], [15.2, 71.9, 1], [15.6, 57.2, 2], [15.9, 40.6, 1], [16.2, 47.3, 1], [16.3, 57.5, 1], [16.5, 41.6, 1], [16.5, 65.8, 1], [18.1, 65.7, 1], [20.0, 68.5, 1], [21.3, 62.7, 1], [21.7, 66.7, 1], [28.1, 14.3, 3], [28.6, 14.2, 1], [34.3, 78.2, 1], [40.1, 86.9, 1], [74.3, 64.0, 4], [76.2, 64.1, 2], [125.1, 49.1, 2], [564.0, 794.7, 2]], "BEB_cross_section_Å²": {"12 eV": 0.375, "15 eV": 2.13, "20 eV": 5.19, "30 eV": 9.33, "50 eV": 12.6, "70 eV": 13.3, "100 eV": 12.9, "200 eV": 10.3, "500 eV": 6.09, "1000 eV": 3.71}, "its_peak": {"eV": 72, "Å²": 13.3}, "BEB_rate_coefficient_for_Maxwellian_electrons_m³_per_s": {"kT = 2 eV": {"value": 3e-16, "with_the_methods'_highest_and_lowest_ionisation_energies": [3e-16, 3.5e-16]}, "kT = 3 eV": {"value": 2.7e-15, "with_the_methods'_highest_and_lowest_ionisation_energies": [2.7e-15, 2.9e-15]}, "kT = 5 eV": {"value": 1.8e-14, "with_the_methods'_highest_and_lowest_ionisation_energies": [1.8e-14, 1.9e-14]}, "kT = 10 eV": {"value": 9.4e-14, "with_the_methods'_highest_and_lowest_ionisation_energies": [9.4e-14, 9.7e-14]}}, "on_G₀W₀'s_levels": {"G₀W₀_levels_[binding_eV,kinetic_eV,electrons,make-up]": [[10.0, 32.7, 1, "80% Br 4p, 20% Pt 5d"], [10.0, 42.9, 1, "69% Br 4p, 22% Pt 5d"], [10.2, 31.5, 1, "82% Br 4p"], [10.8, 25.2, 1, "87% Br 4p"], [11.0, 31.1, 1, "81% Br 4p"], [11.3, 18.4, 1, "96% Br 4p"], [11.3, 23.4, 2, "89% Br 4p"], [11.5, 45.8, 1, "55% Pt 5d, 20% Pt 6s"], [11.6, 24.0, 1, "83% Br 4p"], [12.0, 27.3, 1, "78% Br 4p"], [12.0, 45.5, 1, "54% Pt 5d, 23% Br 4p"], [12.3, 62.4, 1, "46% Pt 5d, 34% O 2p"], [13.3, 50.7, 1, "80% Pt 5d, 20% Br 4p"], [13.3, 53.3, 1, "44% O 2p, 34% Br 4p"], [13.7, 52.5, 1, "82% Pt 5d"], [14.2, 56.7, 1, "62% Pt 5d, 37% O 2p"], [14.5, 37.3, 1, "45% Br 4p, 37% Pt 5d"], [14.9, 36.7, 1, "46% Br 4p, 39% Pt 5d"], [15.0, 50.6, 1, "58% Pt 5d, 29% O 2p"], [16.0, 65.8, 1, "50% O 2p, 36% Pt 5d"], [16.5, 62.1, 1, "58% O 2p, 41% Pt 5d"], [16.7, 58.2, 1, "54% Pt 5d, 41% O 2p"], [16.9, 68.1, 1, "56% O 2p, 33% Pt 5d"], [24.4, 14.6, 4, "92% Br 4s"], [29.5, 80.6, 1, "83% O 2s"], [31.7, 84.8, 1, "86% O 2s"], [66.3, 64.8, 3, "100% Pt 5p", "DFT's"], [67.7, 64.4, 3, "98% Pt 5p", "DFT's"], [112.9, 50.3, 2, "99% Pt 5s", "DFT's"], [526.6, 794.0, 2, "100% O 1s", "DFT's"]], "BEB_cross_section_Å²": {"10 eV": 0.00439, "12 eV": 0.652, "15 eV": 2.82, "20 eV": 6.48, "30 eV": 11.2, "50 eV": 14.8, "70 eV": 15.4, "100 eV": 14.9, "200 eV": 11.8, "500 eV": 6.92, "1000 eV": 4.2}, "its_peak": {"eV": 71, "Å²": 15.4}, "BEB_rate_coefficient_for_Maxwellian_electrons_m³_per_s": {"kT = 2 eV": 4.2e-16, "kT = 3 eV": 3.5e-15, "kT = 5 eV": 2.3e-14, "kT = 10 eV": 1.1e-13}, "agreement": "Its first level, at 9.96 eV, is 2% below ωB97M-V's vertical ionisation energy. Its peak is 16% above that on Hartree–Fock's levels, and its rate at kT = 3 eV is 31% above theirs."}, "in_ωB97M-V": {"dipole_moment_D": 0.31, "mean_polarisability_Å³": 13.7}, "atoms_in_ωB97X-D3(BJ)_Å": "Pt 0.000 0.000 0.000; O -0.491 0.594 -1.537; Br -1.852 0.185 1.447; Br 2.251 -0.664 -0.226", "notes_on_the_results": {"doubts": ["The methods disagree on the spin of PtOBr2: the singlet is lower in B2GP-PLYP-D3(BJ), by up to 0.18 eV. The relaxed PtOBr2 is taken as the triplet in every method.", "In ωB97M-V, PtOBr2⁺ at the neutral's structure is a mixture of spins (⟨S²⟩ is 1.08, against 0.75 for a pure doublet), and no energy is corrected for that.", "The run of PtOBr2⁺ at the neutral's structure with spin–orbit coupling didn't converge in its own spin, so its values lack that shift."]}, "run_times": ["ωB97X-D3(BJ) relaxations of a neutral species, with its vibrations, and its single points in four functionals and with spin–orbit coupling, and its ions at that structure, its Hartree–Fock orbitals and its dipole in small fields, in PySCF (4 atoms): 1,487 s on 8 vCPUs (AMD EPYC).", "ωB97X-D3(BJ) single points of a neutral and its cation, with the neutral's Hartree–Fock orbitals and G0W0 levels, in PySCF (4 atoms): 133 s on 4 vCPUs (AMD EPYC)."]}